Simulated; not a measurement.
{"property": "how strain changes a hop's barrier", "host": "zinc-blende GaSb", "formula": "GaSb", "defect": "an interstitial Mn", "symbol": "Mn_i", "method": "Plane-wave PAW DFT, in a supercell of 256 sites with one k-point away from Γ, Gaussian smearing of 0.01 eV and no symmetry, at 0 K and without vibrations, dispersion or spin–orbit coupling. The starts are the lowest form and the highest saddle of the lowest path for long-range travel that a search with elastic bands had found in r²SCAN, without strain and with an older build. r²SCAN relaxed the atoms to 0.005 eV/Å without strain, and to 0.01 at each strain of the series. The saddle, to twice those forces, came from a minimum-mode search that tested its curvature and order once but not its ends, and was mostly followed by relaxations across that mode and our own Newton steps along it. HSE06 and PBEsol each moved the atoms again, without strain. Each method has its own lattice and elastic constants, and its cutoff's middle is 570 eV in r²SCAN, 390 eV in HSE06 and 390 eV in PBEsol. Each relaxed cell was searched for lower electronic states, with an open shell's net spin held. A strained one starts from the unstrained structure and magnetic order, so another form may come lower under strain. Dipoles come from the stress less the perfect supercell's, averaged over the defect's own symmetry. Charged formation energies have Kumagai and Oba's correction, with r²SCAN's static permittivity and its slope in the strain. Their dipoles take the band edge's own slope, in place of the program's estimated offset. A barrier is a plain difference of energies.", "known_error": "This kind missed its check against measurements. The main methods missed five measured migration volumes, all small, by 93% of their mean size on average. Only one was in a host with a gap, germanium, where r²SCAN has the right sign but over twice the size. No saddle's anisotropy was checked. A migration volume can depend on the supercell's size, mostly in oxides and Ge. In r²SCAN a larger supercell changed 13 of 77 migration volumes by over 10% and 0.5 Å³, with a median of 19% among those. Ten of them were among the 32 in oxides, and two among the five in Ge.", "definitions": "Strain and stress are positive in tension. The conventional cell's a lies along x and its b in the plane of x and y, and tensors are listed as xx, yy, zz, yz, xz and xy. The elastic dipole is minus the formation energy's slope in the strain, with the atoms' chemical potentials fixed. The relaxation volume is that energy's slope in the pressure, where 1 Å³ is 6.24 meV/GPa. It's the crystal's change of volume at a fixed number of sites. An atom's listed neighbours are only its nearest, and may leave out bonds that are over about a tenth longer. A charged defect's values depend on where its electrons go, and have the Fermi level tied to the valence band's top unless they name the conduction band. Where a strain splits either edge, dipoles and slopes take its mean. The barrier is the saddle's energy over the lowest form's, which needn't lie beside it, and leaves out the defect's formation. The migration dipole is the saddle's less the mean over the lowest form's orientations, and a positive migration volume means that pressure raises the barrier. Under biaxial strain the crystal is a film on the named plane with a free face, and under uniaxial stress a bar along the named direction with free sides, both by linear elasticity. Slopes are for the printed orientation under each equivalent plane or direction. The series takes at each sign the one that lowers the energy most, as if the defect could turn, and does so for the form and the saddle separately, so it gives the easiest copy of this hop, which needn't be enough for long-range travel. The barrier's slopes hold only while a strain splits the lowest form's orientations by less than kT.", "notes": ["Another form lay within 0.15 eV of the lowest, and could fall below it under strain.", "This charge needn't be the stable one at a given Fermi level."], "host_crystal": {"space_group": "F-43m", "a_b_c_Å": {"r²SCAN": [6.132, 6.132, 6.132], "HSE06": [6.141, 6.141, 6.141], "PBEsol": [6.111, 6.111, 6.111]}, "volume_per_atom_Å3": {"r²SCAN": 28.82, "HSE06": 28.94, "PBEsol": 28.53}, "bulk_modulus_GPa": {"r²SCAN": 54, "HSE06": 54, "PBEsol": 48}, "elastic_constants_in_r²SCAN_GPa": {"C11": 87, "C12": 37, "C44": 44}, "band_gap_eV": {"r²SCAN": 0.42, "HSE06": 0.73}, "gap_under_pressure_meV_per_GPa": {"r²SCAN": 141.1, "HSE06": 153.1}}, "lowest_form": {"charge": 2, "net_spin_μB": 5, "structure_in_r²SCAN": {"point_group_within_0.04_Å": "-43m", "in_words": "One Mn lies between the sites, with 4 Ga at 2.76 Å and 6 Sb at 3.09 Å. The largest moments, in μB, are 4.28 on Mn.", "nearest_atoms_Å": ["Mn 0.00 0.00 0.00", "Ga -1.59 -1.60 -1.59", "Ga 1.60 1.60 -1.59", "Ga 1.60 -1.59 1.60", "Ga -1.59 1.59 1.60", "Sb 0.00 0.00 3.09", "Sb 0.00 0.00 -3.09", "Sb 0.00 -3.09 0.00", "Sb 3.09 0.00 0.00", "Sb -3.09 0.00 0.00", "Sb 0.00 3.09 0.00"]}, "Bader_charges_and_volumes_in_r²SCAN": "Mn +0.88 e and 14.5 Å³; the perfect host's Ga +0.38 e and 20.9 Å³; the perfect host's Sb -0.38 e and 36.8 Å³", "elastic_dipole_eV": {"r²SCAN": [5.5, 5.5, 5.5, 0.0, 0.0, 0.0], "HSE06": [5.7, 5.7, 5.7, 0.0, 0.0, 0.0]}, "relaxation_volume_Å3": {"r²SCAN": 16.3, "HSE06": 17.1}, "relaxation_volume_with_the_Fermi_level_at_the_conduction_band_Å3": {"r²SCAN": 61.5, "HSE06": 66.1}}, "saddle": {"charge": 2, "net_spin_μB": 5, "structure_in_r²SCAN": {"point_group_within_0.04_Å": "3m", "in_words": "One Mn lies between the sites, with 3 Sb at 2.67 Å and 3 Ga at 2.70 Å. The largest moments, in μB, are 4.13 on Mn, 0.11 on Sb, 0.11 on Sb and 0.11 on Sb.", "nearest_atoms_Å": ["Mn 0.00 0.00 0.00", "Sb 0.92 -0.92 -2.34", "Sb -2.34 -0.92 0.92", "Sb 0.92 2.34 0.92", "Ga -0.69 -2.52 -0.69", "Ga 2.52 0.69 -0.69", "Ga -0.69 0.69 2.52"]}, "Bader_charges_and_volumes_in_r²SCAN": "Mn +0.74 e and 15.8 Å³", "elastic_dipole_eV": {"r²SCAN": [7.9, 7.9, 7.9, 0.1, -0.1, 0.1], "HSE06": [8.4, 8.4, 8.4, 0.4, -0.4, 0.4]}, "relaxation_volume_Å3": {"r²SCAN": 23.8, "HSE06": 25.0}, "relaxation_volume_with_the_Fermi_level_at_the_conduction_band_Å3": {"r²SCAN": 69.0, "HSE06": 74.0}}, "hop": {"largest_moves_between_its_ends": "Mn by (-1.5, 1.5, -1.5) Å", "barrier_eV": {"r²SCAN": 0.39, "HSE06": 0.49, "PBEsol": 0.32}, "migration_dipole_eV": {"r²SCAN": [2.5, 2.5, 2.5, 0.1, -0.1, 0.1], "HSE06": [2.7, 2.7, 2.7, 0.4, -0.4, 0.4], "PBEsol": [2.3, 2.3, 2.3, -0.3, 0.3, -0.3]}, "migration_volume_Å3": {"r²SCAN": 7.5, "HSE06": 7.9, "PBEsol": 7.6}, "slopes_of_the_barrier": {"meV_per_%_of_biaxial_strain": {"(0 0 1), (0 1 0), (1 0 0)": {"r²SCAN": -29, "HSE06": -31, "PBEsol": -24}}, "meV_per_%_of_strain_under_uniaxial_stress": {"[1 1 0], [1 0 -1], [0 1 1]": {"r²SCAN": -15, "HSE06": -19, "PBEsol": -8}, "[1 -1 0], [0 1 -1], [1 0 1]": {"r²SCAN": -13, "HSE06": -11, "PBEsol": -15}}}, "classical_rates_with_an_assumed_prefactor_of_1e13_per_s": {"at_400_°C": {"log10_of_hops_per_s": {"r²SCAN": 10.1, "HSE06": 9.3, "PBEsol": 10.6}, "factor_at_1_GPa_of_pressure": {"r²SCAN": 0.45, "HSE06": 0.43, "PBEsol": 0.44}, "range_of_the_methods_in_decades": 1.3}}}, "agreement_of_the_methods": "Each of the defect's volumes and slopes has 2 to 3 methods. Of the 8 that aren't close to zero, they agree on every sign, and their range is a median 7% of the largest size.", "series_in_r²SCAN": {"hydrostatic_pressure": {"volume_change_%": [-1.5, 0.0, 1.5], "pressure_GPa": [0.83, 0.0, -0.77], "lowest_form": {"mean_distance_from_Mn_to_its_4_nearest_Ga_Å": [2.751, 2.763, 2.775]}, "saddle": {"mean_distance_from_Mn_to_its_3_nearest_Sb_Å": [2.665, 2.673, 2.681]}, "barrier_eV": [0.429, 0.392, 0.355]}, "biaxial_strain_on_(0 0 1)_unless_another_is_named": {"strain_%": [-2.0, -1.0, 0.0, 1.0, 2.0], "stress_GPa": [-1.99, -0.96, 0.0, 0.89, 1.71], "volume_change_per_unit_strain": 1.15, "lowest_form": {"mean_distance_from_Mn_to_its_4_nearest_Ga_Å": [2.745, 2.754, 2.763, 2.773, 2.782]}, "saddle": {"mean_distance_from_Mn_to_its_3_nearest_Sb_Å": [2.661, 2.667, 2.673, 2.679, 2.685]}, "barrier_eV": [0.449, 0.421, 0.392, 0.364, 0.337]}, "uniaxial_stress_along_[1 1 0]_unless_another_is_named": {"strain_%": [-1.0, 0.0, 1.0], "stress_GPa": [-0.92, 0.0, 0.87], "volume_change_per_unit_strain": 0.56, "lowest_form": {"mean_distance_from_Mn_to_its_4_nearest_Ga_Å": [2.759, 2.763, 2.768]}, "saddle": {"direction": ["[1 -1 0]", null, "[1 1 0]"], "mean_distance_from_Mn_to_its_3_nearest_Sb_Å": [2.673, 2.673, 2.679]}, "barrier_eV": [0.404, 0.392, 0.377]}}, "run_times": ["r²SCAN relaxation and search for lower states of the perfect supercell, in the DFT code (256 atoms): 449 s on 32 vCPUs (AMD EPYC).", "r²SCAN relaxation and search for lower states, in the DFT code (257 atoms): 2,380 s on 32 vCPUs (AMD EPYC 9755).", "r²SCAN relaxations and searches for lower states under strain of the perfect supercell, in the DFT code, 4 runs (256 atoms): 1,095 to 2,344 s each on 32 vCPUs (AMD EPYC, Intel Xeon).", "r²SCAN relaxations and searches for lower states under strain, in the DFT code, in which at least one calculation stopped for want of memory (257 atoms): 4,330 s on 32 vCPUs (Intel Xeon 6975P-C).", "r²SCAN relaxations and searches for lower states under strain, in the DFT code (257 atoms): 5,075 s on 32 vCPUs (AMD EPYC).", "r²SCAN saddle search and search for lower states, in the DFT code (257 atoms): 6,301 s on 32 vCPUs (AMD EPYC).", "r²SCAN saddle searches and searches for lower states under strain, in the DFT code, in which at least one calculation stopped for want of memory (257 atoms): 7,799 s on 32 vCPUs (Intel Xeon 6975P-C).", "r²SCAN saddle searches and searches for lower states under strain, in the DFT code (257 atoms): 6,804 s on 32 vCPUs (AMD EPYC).", "HSE06 relaxation and search for lower states of the perfect supercell, in the DFT code (256 atoms): 101 s on one H100.", "HSE06 relaxation and search for lower states, in the DFT code (257 atoms): 116 s on one H100.", "HSE06 saddle search and search for lower states, in the DFT code (257 atoms): 181 s on one H100.", "PBEsol relaxation and search for lower states of the perfect supercell, in the DFT code (256 atoms): 371 s on 32 vCPUs (AMD EPYC 9755).", "PBEsol relaxation and search for lower states, in the DFT code (257 atoms): 1,018 s on 32 vCPUs (AMD EPYC 9755).", "PBEsol saddle search and search for lower states, in the DFT code (257 atoms): 916 s on 32 vCPUs (Intel Xeon 6975P-C)."]}